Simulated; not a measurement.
{"formula": "LaAu5Ge2", "space_group": "Immm", "property": "Mössbauer parameters", "of": {"nucleus": "197Au"}, "method": {"name": "r²SCAN", "program": "dft", "known_error": "Those of linear gold(I) were 11 to 38% too small, and those of square-planar gold(III) up to 1.9 mm/s off, most of all where the measured one is near zero."}, "notes": ["Spin–orbit coupling is left out, which can move the gradients at and beside Au. In our tests it moved some heavy elements' by next to nothing, and Bi's in Bi₂Se₃ by over half."], "values": {"sites": {"Au1": {"isomer_shift_mm_per_s": null, "quadrupole_splitting_mm_per_s": 2.36, "Vzz_1e21_V_per_m2": 21.3, "asymmetry": 0.51, "Vzz_axis": "along b"}, "Au2": {"isomer_shift_mm_per_s": null, "quadrupole_splitting_mm_per_s": -1.37, "Vzz_1e21_V_per_m2": -12.5, "asymmetry": 0.42, "Vzz_axis": "at 22° to its shortest bond (to Ge)"}}}, "structure": {"cell": {"a": 4.378, "b": 7.249, "c": 10.224}, "sites": [["La", "2a", 0, 0, 0], ["Au", "2d", 0.5, 0, 0.5], ["Au", "8l", 0, 0.1965, 0.3605], ["Ge", "4j", 0.5, 0, 0.251]], "relaxed_in": "r²SCAN", "starting_structure": "a calculated one from the Alexandria database"}, "ground_state": {"method": "r²SCAN", "program": "dft", "energy_above_hull_meV_per_atom": 48, "magnetic_order": "none"}, "notes_on_the_results": {"notes": ["The parameters are for atoms at rest. Velocities are for the γ ray of 77.3 keV. The splitting has the sign of eQVzz, for the ground level's tabulated quadrupole moment Q of +547 mb (Stone, IAEA, INDC(NDS)-0833, 2021). A site's number counts its element's sites in the structure's order.", "At Au1 the isomer shift comes out as +1.20 mm/s.", "At Au2 the isomer shift comes out as +2.03 mm/s.", "By Löwdin's projections in the DFT code, Au1's d orbitals hold 9.68 electrons, and dxy + dx²−y² − (dxz + dyz)/2 − dz² is −0.06, with z along the axis of Vzz; Au2's d orbitals hold 9.65 electrons, and dxy + dx²−y² − (dxz + dyz)/2 − dz² is +0.07, with z along the axis of Vzz. These counts move charge from anions to cations, so they compare only between sites with like neighbours, and to about 0.03 electron. A positive imbalance makes Vzz more positive, but uneven p orbitals, which aren't counted, often outweigh it.", "The isomer shift is against a source in Pt, from the density at the nucleus by a straight line that is fitted to the measured shifts of 12 sites. It misses those by nearly a fifth of their range, so the shift isn't given as a value."]}, "run_times": {"this_property": ["r²SCAN single point with electric field gradients (8 atoms, 2,400 k-points): 94 s on 4 vCPUs (Intel Xeon).", "r²SCAN single point with electric field gradients on a coarser k-mesh as a check (8 atoms, 1,215 k-points): 2.3 min on 4 vCPUs (Intel Xeon).", "r²SCAN single point (8 atoms, 576 k-points): 32 s on 4 vCPUs (AMD EPYC).", "Together these used 18 vCPU-minutes."]}}